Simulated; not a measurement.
{"step": "HI* → H* + I*", "face": "Co(0001)", "about": "Part of a network of reactions for the thermal atomic layer deposition of Co on itself. The slab was cut from the crystal at rev-vdW-DF2's lattice (a = 2.478, c = 4.003 Å), and is 6.0 Å thick, with its lowest 50% of atoms held. It's a magnet in rev-vdW-DF2, with up to 1.7 μB on an atom, and the learned potentials that proposed its structures take no spin. In rev-vdW-DF2's tests of this slab with Cl, CO and an adatom, a finer k-mesh than the energies' moved an energy of adsorption by up to 0.02 eV (1.2%), a wider cell (where the site was the same) by 0.01 eV (0.7%), and more held layers by 0.02 eV (0.9%), where the percentages are of those energies' mean size. r²SCAN+rVV10 makes the clean slab a stronger magnet than rev-vdW-DF2 does (1.80 μB an atom against 1.67), and can stand apart on it: counted from CH₄ and H₂, it puts a C atom 0.67 eV higher, against at most 0.13 on the pure metals without spin.", "method": "Plane-wave PAW DFT in our DFT code. rev-vdW-DF2 made the structures and vibrations, from starts that learned potentials proposed, and r²SCAN+rVV10, optB88-vdW and RPBE are single points on those structures. optB88-vdW is close kin to rev-vdW-DF2, so their agreement shows little, and RPBE has no dispersion, so it binds large fragments too weakly. A star marks what is adsorbed. Each fragment is alone in its cell on a clean face, where a film that grows is crowded and rough. Energies are electronic, with no zero-point energy unless they say so. The slab is Co64, with its lowest 32 atoms held, in a cell of 0.85 nm² by 22.5 Å, with a dipole correction. Its k-mesh is 2×2 shifted for structures and 3×3 shifted for energies, which are extrapolated from a Gaussian smearing of 0.2 eV. Each energy had a search for lower electronic states. rev-vdW-DF2's also tested for a magnet, and the other methods have spin only where it found one. Wavenumbers are with the slab held still, so by the reduced mass the stretch of a bond to one of its atoms is too low, by up to about half where that atom is much the lighter. Reactants and products are each at their lowest found, and apart, from runs that aren't among those timed here. Free molecules and solids were relaxed in rev-vdW-DF2 too, in cells and meshes of their own, and each method has one cutoff for them and the slab. Atoms count as bonded within 1.22 times the sum of their covalent radii plus 0.1 Å, and hollows of different stacking aren't told apart.", "search": "The learned potential PET-MAD began 36 scans and 80 guesses with the bonds half made, and refined the lowest. Another learned potential climbed from 32 copies of the lowest tops. DFT tried 1 of the lowest paths, and a lower one may exist. Moves between sites and conformers are taken to be faster than the step. One calculator jumped between all these structures, which is the likely cause of any warning on its trajectory's energy.", "known_errors": ["Against 15 barriers of small molecules on Ru, Rh, Ir and NiAl, derived from measurements (three are those of functionals that match molecular beams, one of them RPBE), the mean absolute error was 0.41 eV (46% of the mean size) in rev-vdW-DF2, 0.50 (55%) in r²SCAN+rVV10, 0.35 (39%) in optB88-vdW and 0.16 (18%) in RPBE. On average rev-vdW-DF2 put the 7 from the gas 0.56 eV (77%) too low, the 5 splittings on the surface 0.29 eV (31%) too low and the 3 recombinations 0.28 eV (22%) too high. In rev-vdW-DF2, 29 differences between them of over 0.2 eV (0.87 on average) were 58% off, and 86% had the right sign. So rev-vdW-DF2 missed our pass mark (0.2 eV and 25%, with differences under 50% off and 85% right in sign). RPBE met it. Trends between faces are barely tested. No measured case had a halogen, a precursor or a large ligand, or was on Mo or a silicide.", "A random 162 steps were searched again on PET-MAD alone, about three times as hard and from another seed. In rev-vdW-DF2 its top was over 0.1 eV lower (about 14% of a typical barrier) in 24, and that much higher in 11. Only 10 of the lower ones were converged saddles that lead to the products, and those were at most 0.5 eV lower.", "As a test of the program alone, VASP made r²SCAN+rVV10 single points on the same structures for 1099 steps of smaller fragments without spin. Its barriers differed from our DFT code's by a mean 0.004 eV (0.6% of their mean size), and by at most 0.03."], "outcome": "In DFT a rough band between a minimum of the reactants and one of the products showed no saddle above both, so the top is the highest minimum on it.", "top_above_the_reactants_eV": {"rev-vdW-DF2": 0.05, "r²SCAN+rVV10": 0.11, "optB88-vdW": 0.01, "RPBE": -0.04, "range": "0.15 eV, of values near zero (0.10 eV without RPBE)"}, "top_above_the_free_molecule_eV": {"rev-vdW-DF2": -0.55, "r²SCAN+rVV10": -0.59, "optB88-vdW": -0.56, "RPBE": 0.01, "range": "0.60 eV, 140% of their mean size (0.04 eV without RPBE)", "signs": "too near zero to tell"}, "reaction_energy_eV": {"rev-vdW-DF2": -2.08, "r²SCAN+rVV10": -2.28, "optB88-vdW": -2.05, "RPBE": -1.99, "range": "0.29 eV, 14% of their mean size (0.23 eV without RPBE)", "signs": "agree"}, "rates": {"about": "By transition-state theory, at kT/h over the highest in free energy of the top and the two sides, with no tunnelling, diffusion or count of equivalent paths. Where two fragments meet, a constant is per site, and is to be multiplied by both coverages. The adsorbate's atoms vibrate harmonically on a rigid slab, with imaginary modes and those under 50 cm⁻¹ raised to that, which understates the entropy of what is loosely bound.", "°C": [200, 300, 400], "forward": {"rev-vdW-DF2_zero_point_change_to_the_top_eV": 0.0, "rev-vdW-DF2_prefactor_over_the_top_at_300_°C_per_s": "3.5e+13", "log10_rate_constant_per_s": {"rev-vdW-DF2": [12.9, 13.1, 13.1], "r²SCAN+rVV10": [12.3, 12.6, 12.8], "optB88-vdW": [13.0, 13.1, 13.1], "RPBE": [13.0, 13.1, 13.1], "range": [0.7, 0.5, 0.3], "range_without_RPBE": [0.7, 0.5, 0.3]}}, "backward": {"rev-vdW-DF2_zero_point_change_to_the_top_eV": -0.03, "rev-vdW-DF2_prefactor_over_the_top_at_300_°C_per_s": "1.6e+14", "log10_rate_constant_per_s": {"rev-vdW-DF2": [-8.2, -4.2, -1.4], "r²SCAN+rVV10": [-11.0, -6.5, -3.3], "optB88-vdW": [-7.9, -4.0, -1.2], "RPBE": [-7.3, -3.5, -0.8], "range": [3.7, 3.0, 2.5], "range_without_RPBE": [3.1, 2.5, 2.1]}}, "from_the_gas": {"about": "Of an ideal gas that is trapped at every collision, and then either leaves or takes this step, on 15 sites a nm².", "collisions_per_site_and_s_at_10_Pa": [7100.0, 6500.0, 6000.0], "log10_chance_per_collision": {"rev-vdW-DF2": [0.0, 0.0, 0.0], "r²SCAN+rVV10": [0.0, 0.0, 0.0], "optB88-vdW": [0.0, 0.0, 0.0], "RPBE": [-2.8, -2.5, -2.2], "range": [2.8, 2.5, 2.2], "range_without_RPBE": [0.0, 0.0, 0.0]}}}, "in_rev-vdW-DF2": {"apart": {"HI*": "I to 2 Co", "H*": "H to 3 Co", "I*": "I to 3 Co"}, "along_the_path": {"before": {"eV_against_the_top_on_the_structures_mesh": 0.0, "parting_I1–H2_Å": 1.67, "bonded": "I to 1 Co"}, "top": {"eV_against_the_top_on_the_structures_mesh": 0.0, "parting_I1–H2_Å": 1.67, "bonded": "I to 1 Co"}, "after": {"eV_against_the_top_on_the_structures_mesh": -1.99, "parting_I1–H2_Å": 3.14, "bonded": "I to 3 Co; H to 3 Co"}}, "at_the_top": {"bonds_to_the_slab_Å": {"I1–Co(s)": [2.61]}, "own_bonds_Å": {"I1–H2": 1.67}, "bader_charge_e": 0.08, "bader_charges_e": {"I1": 0.14, "H2": -0.07}, "work_function_eV": {"clean": 5.21, "with_it": 4.5}, "d_band_centre_of_the_bonded_atoms_when_clean_eV": -1.39, "moment_of_the_cell_μB": {"clean": 106.89, "with_it": 106.58}, "largest_move_of_a_slab_atom_Å": 0.07, "wavenumbers_cm-1": "14 20 70 77 362 1931", "structure_Å": "I1 0.00 0.00 2.65; H2 -0.33 1.46 3.39; Co(s) 0.07 0.38 0.07"}}, "notes": ["No barrier was sought between the gas and its adsorbed state.", "In RPBE the top lies below the reactants or the products, so the barrier is only the rise to the higher of those."], "run_times": ["a search for a fragment's poses with the learned potential PET-MAD (66 atoms): 238 s on 16 vCPUs (Intel Xeon).", "a search for a step's saddles with the learned potential PET-MAD (66 atoms): 1,982 s on 16 vCPUs (Intel Xeon).", "rev-vdW-DF2 search for a saddle and its ends in our DFT code, with the learned potential PET-MAD choosing the steps (66 atoms): 2,067 s on 16 vCPUs (AMD EPYC).", "rev-vdW-DF2 relaxation of a slab in our DFT code (64 atoms): 82 s on 16 vCPUs (Intel Xeon).", "rev-vdW-DF2 single point on a slab in our DFT code, with a search for lower electronic states, 3 runs (64 to 66 atoms): 138 to 559 s each on 16 vCPUs (Intel Xeon).", "r²SCAN+rVV10 single point on a slab in our DFT code, with a search for lower electronic states, 2 runs (64 to 66 atoms): 241 to 573 s each on 16 vCPUs (AMD EPYC, Intel Xeon).", "optB88-vdW single point on a slab in our DFT code, with a search for lower electronic states, 2 runs (64 to 66 atoms): 155 to 277 s each on 16 vCPUs (AMD EPYC, Intel Xeon).", "RPBE single point on a slab in our DFT code, with a search for lower electronic states, 2 runs (64 to 66 atoms): 124 to 950 s each on 16 vCPUs (AMD EPYC, Intel Xeon).", "searches for saddles and their ends with a learned potential, and not DFT (66 atoms): 12 s on one shared H100.", "rev-vdW-DF2 force constants of an adsorbate by finite differences in our DFT code (66 atoms): 335 s on 16 vCPUs (AMD EPYC)."]}